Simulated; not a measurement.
{"fragment": "NH3", "formula": "H3N", "covered_by": "CN*, 7 in the cell, or 6.8 a nm²", "face": "Ir(111)", "about": "Part of a network of reactions for the thermal atomic layer deposition of Ir on itself. The slab was cut from the crystal at rev-vdW-DF2's lattice (a = 3.859 Å), and is 11.1 Å thick, with its lowest 67% of atoms held. In rev-vdW-DF2's tests of this slab with Cl, CO and an adatom, a finer k-mesh than the energies' moved an energy of adsorption by up to 0.02 eV (1.0%), a wider cell (where the site was the same) by 0.05 eV (2.3%), and more held layers by 0.06 eV (2.9%), where the percentages are of those energies' mean size.", "method": "Plane-wave PAW DFT in our DFT code. rev-vdW-DF2 made the structures and vibrations, from starts that learned potentials proposed, and r²SCAN+rVV10, optB88-vdW and RPBE are single points on those structures. optB88-vdW is close kin to rev-vdW-DF2, so their agreement shows little. RPBE has no dispersion, so it binds large fragments too weakly, to the slab and to each other. A star marks what is adsorbed. Energies are electronic, with no zero-point energy unless they say so. PET-MAD ran with D3 dispersion. The slab is Ir96, with its lowest 64 atoms held, in a cell of 1.03 nm² by 27.5 Å, with a dipole correction. Its k-mesh is 2×2 shifted for structures and 3×3 shifted for energies, which are extrapolated from a Gaussian smearing of 0.2 eV. Each energy had a search for lower electronic states. rev-vdW-DF2's also tested for a magnet, and the other methods have spin only where it found one. In a bond or a structure the slab's atoms are marked (s) and the layer's (l), and z is from the slab's highest atom under the layer alone. Atoms count as bonded within 1.22 times the sum of their covalent radii plus 0.1 Å, and hollows of different stacking aren't told apart. Wavenumbers are with the slab held still, so by the reduced mass the stretch of a bond to one of its atoms is too low, by up to about half where that atom is much the lighter. The layer is held still too, so the stretch of a heavy atom's bond to one of its light atoms can be several times too low. The layer's copies are spectators, and whatever the equation names is added to them. Every structure has that same count, which stay whole on the slab but are arranged anew, and its energy is taken against the layer alone, as its own search arranged it, which needn't be the lowest way. What is added can squeeze the spectators into the rest of a small cell, which can cost more than on a wide face at this coverage. Only a metal atom that is added, bare or in a complex, may bond to spectators, and not if one of its ligands is their like. Any other bond to one counts as another species, and so as another step. Whether such a layer would form, or last at a process's temperature, isn't tested here.", "the_layer_alone_in_rev-vdW-DF2": {"copies_by_their_bonds": {"C to 2 Ir; N to 1 Ir": 6, "C to 1 Ir": 1}}, "known_errors": ["Against 9 binding energies of H, O and small molecules on Ru, Rh and Ir, derived from measurements, the mean absolute error was 0.33 eV (29% of the mean size) in rev-vdW-DF2, 0.49 (43%) in r²SCAN+rVV10, 0.33 (29%) in optB88-vdW and 0.29 (25%) in RPBE. In rev-vdW-DF2, all of them were too strong. RPBE's error is mostly that of NH₃ and two alkanes, which it binds too weakly or not at all. In rev-vdW-DF2, 7 differences between them of over 0.2 eV (0.61 on average) were 25% off, and 100% had the right sign. So rev-vdW-DF2 missed our pass mark (0.2 eV and 25%, with differences under 50% off and 85% right in sign). Trends between faces are barely tested. No measured case had a halogen, a precursor or a large ligand, or was on Mo or a compound.", "That check is of clean faces. Among spectators only two values were checked, water's binding among O on Ru and CO's barrier to burning among O on Rh (with 0.44 of a layer, against the measured 0.5), and the mean absolute error was 0.18 eV (20% of the mean size) in rev-vdW-DF2, 0.33 (37%) in r²SCAN+rVV10, 0.18 (21%) in optB88-vdW and 0.27 (30%) in RPBE. These are too few for a pass.", "A lower arrangement may exist. A fragment that is no step's reactant has seldom had such a start.", "Of 161 random states and tops on covered faces, a search twice as long from another seed found one lower by over 0.1 eV for 29 (18%), by 1.12 eV at most, and only a higher one for 25. It found one for 1 of the 2 that had none.", "In 14 random cases with no spin in the narrower cells, VASP's r²SCAN+rVV10 gave the saddles' heights over their two ends within 0.008 eV of this program's on average (1.0% of their mean size), and 0.04 eV at worst."], "search": "The learned potential PET-MAD relaxed 72 starts, and then 32 changes to the lowest. Some were set aside, as it bonded to a spectator (22 starts). Another learned potential relaxed the lowest again. DFT relaxed 4 of the proposed structures.", "reaction": "NH3(g) → NH3*", "its_energy_eV": {"covered": {"rev-vdW-DF2": -2.13, "r²SCAN+rVV10": -2.27, "optB88-vdW": -2.18, "RPBE": -1.48, "range": "0.79 eV, 39% of their mean size (0.14 eV without RPBE)", "signs": "agree"}, "clean": {"rev-vdW-DF2": -1.3, "r²SCAN+rVV10": -1.48, "optB88-vdW": -1.28, "RPBE": -0.74}}, "rise_from_the_clean_face_eV": {"rev-vdW-DF2": -0.83, "r²SCAN+rVV10": -0.8, "optB88-vdW": -0.9, "RPBE": -0.74, "range": "0.16 eV, 20% of their mean size (0.10 eV without RPBE)", "signs": "agree"}, "in_rev-vdW-DF2": {"bonded": "N to 1 Ir", "bonded_on_the_clean_face": "N to 1 Ir", "bonds_to_the_slab_Å": {"N1–Ir(s)": [2.12]}, "own_bonds_Å": {"N1–H2": 1.04, "N1–H3": 1.03, "N1–H4": 1.03}, "bader_charge_e": 0.32, "bader_charges_e": {"N1": -1.01, "H2": 0.45, "H3": 0.45, "H4": 0.44}, "work_function_eV": {"the_layer_alone": 7.6, "with_it": 7.4}, "wavenumbers_cm-1": "207 250 298 432 842 860 1330 1558 1591 3170 3268 3327", "to_the_nearest_spectators_Å": ["H2–N(l) 2.01", "H3–N(l) 2.04", "H4–N(l) 2.21"], "structure_Å": "N1 0.00 0.00 2.13; H2 0.49 0.81 2.55; H3 -0.97 0.00 2.48; H4 0.46 -0.87 2.44; Ir(s) -0.01 0.13 0.01; N(l) 1.24 2.59 3.10; N(l) -2.83 0.78 2.21; N(l) 1.79 -2.61 2.17"}, "run_times": ["a search for a fragment's layers with the learned potential PET-MAD (132 atoms): 5,350 s on 16 vCPUs (AMD EPYC).", "anneals by molecular dynamics, and relaxations with a learned potential, and not DFT (110 atoms): 112 s on one shared H100.", "relaxations with a learned potential, and not DFT, 2 runs (110 to 114 atoms): 2 s each on one shared H100.", "rev-vdW-DF2 relaxation of a slab in our DFT code, 9 runs (110 to 114 atoms): 85 to 199 s each on 16 vCPUs (AMD EPYC, Intel Xeon).", "rev-vdW-DF2 single point on a slab in our DFT code, with a search for lower electronic states, 3 runs (110 to 114 atoms): 212 to 1,563 s each on 16 vCPUs (AMD EPYC, Intel Xeon).", "a search for a fragment's poses with the learned potential PET-MAD (100 atoms): 77 s on 16 vCPUs (AMD EPYC).", "a search for a fragment's poses among spectators with the learned potential PET-MAD (114 atoms): 560 s on 16 vCPUs (Intel Xeon).", "r²SCAN+rVV10 single point on a slab in our DFT code, with a search for lower electronic states, 2 runs (110 to 114 atoms): 251 to 282 s each on 16 vCPUs (AMD EPYC).", "optB88-vdW single point on a slab in our DFT code, with a search for lower electronic states, 2 runs (110 to 114 atoms): 66 to 186 s each on 16 vCPUs (AMD EPYC, Intel Xeon).", "RPBE single point on a slab in our DFT code, with a search for lower electronic states, 2 runs (110 to 114 atoms): 61 to 106 s each on 16 vCPUs (AMD EPYC).", "rev-vdW-DF2 force constants of an adsorbate by finite differences in our DFT code (114 atoms): 747 s on 16 vCPUs (Intel Xeon)."]}